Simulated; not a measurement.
{"formula": "Ho2Al", "space_group": "Pnma", "property": "plasma frequency and Fermi velocity", "method": {"name": "r²SCAN", "program": "Our DFT code and BoltzTraP2 26.3.1", "known_error": "In our tests on 28 metals, its plasma frequencies missed the measured ones by 13% in the median and were mostly too high, most of all in the magnets Fe and FeSn, at 1.7 and 2.6 times the measured."}, "notes": ["BoltzTraP2 interpolated the bands from 308 irreducible k-points. The sums over the Fermi surface are at 300 K, without spin–orbit coupling. The plasma frequency is Drude's, unscreened. All electrons are taken to have one mean free path λ, which isn't calculated. Correlations that make electrons heavier are left out.", "The remaining notes are on the crystal's structure and ground state.", "Ho is calculated as trivalent, with its 4f electrons held in the core, so their moment and levels are left out. Its PAW file is pslibrary's, regenerated with an added f projector that was set by agreement with VASP."], "caution": "The crystal's structure or ground state is in some doubt; see the notes after the results.", "values": {"plasma_frequency_eV": 2.53, "rms_fermi_velocity_1e5_m_per_s": 2.97, "resistivity_times_mean_free_path_1e-16_ohm_m2": 23.8, "lowest_plasma_frequency_eV": 2.2, "highest_plasma_frequency_eV": 2.8, "resistivity_times_mean_free_path_along_best_axis_1e-16_ohm_m2": 20.4, "resistivity_times_mean_free_path_along_worst_axis_1e-16_ohm_m2": 30.9}, "structure": {"cell": {"a": 6.509, "b": 5.059, "c": 9.363}, "sites": [["Ho", "4c", 0.026, 0.25, 0.2098], ["Ho", "4c", 0.1903, 0.25, 0.5732], ["Al", "4c", 0.2108, 0.25, 0.8969]], "relaxed_in": "r²SCAN", "starting_structure": "a calculated one from the Materials Project"}, "ground_state": {"method": "r²SCAN", "program": "our DFT code", "energy_above_hull_meV_per_atom": 0, "magnetic_order_without_4f_moments": "none"}, "notes_on_the_results": {"notes": ["The plasma frequency is 2.80 eV along c, 2.55 along a and 2.20 along b, with a root mean square of 2.53. On their own k-mesh, these sums have 0.71 states per eV and atom at the Fermi level.", "The resistivity times λ is 20.4 × 10⁻¹⁶ Ω m² along c, 22.4 along a and 30.9 along b, with a harmonic mean of 23.8.", "The remaining notes are on the crystal's structure and ground state.", "Learned potentials relaxed some other structures of this formula and put them higher, and DFT didn't calculate them, so one may still be lower."]}, "run_times": {"this_property": ["Our DFT code, r²SCAN single point with band energies, 5 runs (12 atoms, 144 k-points): from 12 s (bands at 54 k-points) to 21 s (bands at 308 k-points) on 16 vCPUs (AMD EPYC), summing to 80 s.", "BoltzTraP2, band interpolation and Boltzmann transport, 3 runs (12 atoms): from 3 s (9 bands, 54 irreducible k-points) to 3 s (9 bands, 308 irreducible k-points) on 4 vCPUs (AMD EPYC), summing to 9 s.", "Together these used 22 vCPU-minutes."]}}